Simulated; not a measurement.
{"formula": "HfSnO4", "space_group": "Cmmm", "property": "point defect", "of": {"defect": "Er on Hf's site"}, "method": {"name": "HSE06 supercell at one k-point, with the atoms held where r²SCAN left them after a search in PBEsol, and corrected for its size, with the 4f electrons of Er held in the core, as many as Er³⁺ has", "program": "VASP 6.6.1, with our DFT code for the band gap and the permittivities, and pydefect 0.10.1 for the correction", "known_error": "This sort of defect wasn't checked systematically, but donors' levels deeper than 0.1 eV were 0.3 eV from measured ones on average, and anion vacancies' 0.5 eV; any level at which the 4f shell of Er gains or loses an electron is missing, and so is any charge that needs one; it binds localised holes less deeply than our study in r²SCAN, by up to 2 eV in the widest gaps."}, "notes": ["Charges from +1 to −1 were calculated, in a supercell of 72 atoms whose images lie 9.6 Å apart. There, at one mean-value k-point, away from Γ, VASP relaxed nine defect structures with PBEsol, and then, with r²SCAN, the best at each charge that the defect held. A relaxation stops, often at its first step in the second functional, once it is predicted to gain under 4 meV more in the first or 8 meV in the second, and that gain is counted. One that runs out of steps may have up to 50 meV left. The size correction (after Kumagai and Oba) uses a static permittivity of 14.2 to 17.7 by axis.", "The 4f electrons of Er are held in the core, so any band edge, level or trapping that they would bring is left out.", "Only the nearest neighbours are listed, so longer bonds may be left out.", "The remaining notes are on the crystal's structure and ground state.", "The gap in r²SCAN is typically 20 to 30% too narrow, by our tests."], "caution": "Some of these results are doubtful; see the notes after them.", "structure": {"cell": {"a": 6.779, "b": 6.831, "c": 3.201}, "sites": [["Hf", "2a", 0, 0, 0], ["Sn", "2c", 0.5, 0, 0.5], ["O", "4h", 0.1957, 0, 0.5], ["O", "4i", 0, 0.3062, 0]], "relaxed_in": "r²SCAN", "starting_structure": "a calculated one, made by putting other elements into a structure from the Materials Project or the Crystallography Open Database and relaxing it with the learned potential PET-OMat"}, "values": {"host_band_gap_eV": 4.12, "stable_charges": [0, -1], "further_charges_may_be_stable": true, "transition_levels": [{"charges": "0/-1", "above_valence_band_eV": null, "below_conduction_band_eV": null}]}, "ground_state": {"method": "r²SCAN", "program": "our DFT code", "energy_above_hull_meV_per_atom": 26, "magnetic_order": "none"}, "notes_on_the_results": {"notes": ["VASP then ran HSE06 on two of the defect's structures and on the perfect cell, with the atoms held. Those are the states that were stable in r²SCAN or might become so, and the hybrid hasn't tested any other charge. The valence-band top is the perfect cell's highest level, moved by r²SCAN's step from its k-point to the true top, and the gap of 4.1 eV is HSE06's by our DFT code. These values leave out spin–orbit coupling, which hardly changes the ground state's gap.", "As the Fermi level rises through the gap, the defect's charge goes from 0 to −1. (0/−1) isn't settled: at a charge of 0, the study in r²SCAN, with self-interaction taken out, traps its hole, and the hybrid binds it less than that study does, and by under 0.6 eV if at all, on a structure from that study. It isn't known whether the defect can turn positive.", "Counting from the valence-band top, the study from r²SCAN's energies, in the same gap, has (0/−1) at 0.63 eV. That study's energy at a charge of 0 isn't plain r²SCAN's, whose self-interaction tends to spread a carrier. The trapped hole's energy is taken from its orbital, as calculated in the same structure without that carrier.", "At a charge of −1, it has 6 O at 2.17 to 2.21 Å, where Hf had 6 O at 2.08 Å.", "With self-interaction taken out, the study in r²SCAN traps a hole 0.63 eV from the valence-band top, at a charge of 0. Methods can differ by half an eV or more on such a carrier, even on one structure.", "These further numbers aren't settled. A state at a charge of 0 isn't counted, since a carrier is bound less than in r²SCAN with its self-interaction taken out. If it is counted, then by HSE06's own states, at 0 and −1, (0/−1) lies 0.23 eV above the valence-band top.", "No starting structure put a second hole into the first one's distortion, so a state with two may lie lower than any here, which would deepen its level or add one.", "HSE06 often makes so wide a gap too narrow, by a few tenths of an eV or, in the widest, by over 2 eV, so levels may lie further from one edge or both than is given, and one just inside the true gap may be missed."]}, "run_times": {"this_property": ["Our DFT code, r²SCAN single point (6 atoms, 128 k-points): 15 s on 4 vCPUs (AMD EPYC 7R43).", "Our DFT code, HSE06 single point (6 atoms, 64 k-points): 5 s on 16 vCPUs (AMD EPYC).", "Our DFT code, r²SCAN single point with band energies (6 atoms, 250 k-points, bands at 4 k-points): 7 s on 4 vCPUs (Intel Xeon Platinum 8488C).", "Our DFT code, r²SCAN DFPT Γ-point phonons, permittivity and Born charges with their ground state (6 atoms, 128 k-points, further k-points of its own for the field's response): 26 s on 4 vCPUs (Intel Xeon 6975P-C).", "pydefect, finite-size charge corrections, 16 runs: 2 to 3 s each on 4 vCPUs, summing to 39 s.", "Its runs, timed or not, include those on the perfect crystal, and the semilocal search for the defect's structures."]}}